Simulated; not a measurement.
{"formula": "Tl2PbRh2O6", "space_group": "C2/m", "property": "electric field gradients and quadrupole couplings", "method": {"name": "r²SCAN", "program": "dft", "known_error": "In our tests on 74 crystals, 83 quadrupole couplings of various elements lay typically 10% from the measured ones, and within 25% four times in five, though small ones can be far off."}, "notes": ["The gradients are for atoms at rest. Vzz is the tensor's principal value of largest size. A coupling is the size of eQVzz/h, for the isotope's tabulated quadrupole moment Q (Stone, IAEA, INDC(NDS)-0833, 2021). A site's number counts its element's sites in the structure's order.", "Spin–orbit coupling is left out, which can move the gradients at and beside Tl and Pb. In our tests it moved some heavy elements' by next to nothing, and Bi's in Bi₂Se₃ by over half.", "We haven't compared a gradient at Tl and Pb with measurement, so the known error doesn't cover it."], "caution": "The crystal's structure or ground state is in some doubt; see the notes after the results.", "structure": {"cell": {"a": 5.555, "b": 9.674, "c": 6.638, "beta": 107.3}, "sites": [["Tl", "4g", 0, 0.169, 0], ["Pb", "2c", 0, 0, 0.5], ["Rh", "4h", 0, 0.3341, 0.5], ["O", "4i", 0.3012, 0, 0.3391], ["O", "8j", 0.2353, 0.1792, 0.6622]], "relaxed_in": "r²SCAN", "starting_structure": "a calculated one from the Alexandria database"}, "values": {"sites": {"Tl": {"Vzz_1e21_V_per_m2": -11.2, "asymmetry": 0.49}, "Pb": {"Vzz_1e21_V_per_m2": 26.8, "asymmetry": 0.06}, "Rh": {"Vzz_1e21_V_per_m2": -2.65, "asymmetry": 0.09}, "O1": {"Vzz_1e21_V_per_m2": -4.34, "asymmetry": 0.57, "Vzz_axis": "at 63° to its shortest bond (to Rh)", "isotope": "17O", "quadrupole_coupling_size_MHz": 2.68, "highest_NQR_line_MHz": 0.762}, "O2": {"Vzz_1e21_V_per_m2": -3.88, "asymmetry": 0.63, "Vzz_axis": "at 57° to its shortest bond (to Rh)", "isotope": "17O", "quadrupole_coupling_size_MHz": 2.4, "highest_NQR_line_MHz": 0.676}}}, "ground_state": {"method": "r²SCAN", "program": "dft", "energy_above_hull_meV_per_atom": 53, "magnetic_order": "none"}, "notes_on_the_results": {"notes": ["By Löwdin's projections, O1's p orbital along the axis of Vzz holds 1.69 electrons, and the two across it 1.60 each on average; O2's p orbital along the axis of Vzz holds 1.68 electrons, and the two across it 1.60 each on average. These counts move charge from anions to cations, so they compare only between sites with like neighbours, and to about 0.03 electron. In our tests an imbalance of under 0.2 electron followed the gradient poorly.", "The remaining notes are on the crystal's structure and ground state.", "In our tests on compounds of Rh, Ir, Pd, Pt or Au with oxygen or a halogen, so narrow a gap in r²SCAN was typically 45 to 65% narrower than HSE06's, which may itself be too wide."]}, "run_times": {"this_property": ["r²SCAN single point with electric field gradients (11 atoms, 245 k-points): 33 s on 4 vCPUs (Intel Xeon).", "r²SCAN single point (11 atoms, 245 k-points): 44 s on 4 vCPUs (Intel Xeon).", "Together these used 5.1 vCPU-minutes."]}}